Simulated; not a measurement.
{"formula": "MgCdSe2", "space_group": "Pmc2_1", "property": "orbital make-up of the electronic states", "method": {"name": "r²SCAN+rVV10, with Löwdin's projections of the states", "program": "our DFT code", "known_error": "In our tests on 61 crystals, our DFT code and VASP agreed within 0.05 eV on a centre and 1 point on a share nine times in ten, but another choice of orbitals often changes a share by 10 to 60% of itself, and typically moves a centre by 0.1 eV, or by 0.3 for an early metal's d and 0.7 for a metal's p."}, "notes": ["Our DFT code projects the states on free atoms' orbitals, made orthogonal by Löwdin's method, and our own script averages over energy, so counts and shares are approximate.", "A shell's centre is the mean energy of the middle 80% of its filled states, over all its element's atoms, and its marks are the means around their 10% and 90% points. Its count includes its share of the bonds, so a formally empty shell has one too.", "In our tests against measurement (in arXiv:1505.05245 and arXiv:2007.11150), r²SCAN put the d states of Zn and Cd 1.6 to 3.2 eV too high.", "Energies are from the valence-band top, and states are counted down to −17 eV. A shell may have gaps between its marks, so its centre is a mean and needn't be a level. Weight in a distant band can pull a mark far out, and the centre too.", "The shares of the highest filled and the lowest empty state are means over any states that are degenerate with them. Those within 0.3 eV can differ, since a flatter band nearby can outweigh that state.", "These states are calculated without spin–orbit coupling, which would split Se 4p.", "The remaining notes are on the crystal's structure and ground state.", "The gap in r²SCAN+rVV10 is typically 20 to 30% too narrow, by our tests."], "caution": "Some of these results are doubtful; see the notes after them.", "values": {"filled_shells": {"Cd 4d": {"electrons_per_atom": 10.0, "centre_eV": -7.5, "lower_mark_eV": -7.7, "upper_mark_eV": -7.3}, "Se 4p": {"electrons_per_atom": 5.3, "centre_eV": -1.67, "lower_mark_eV": -3.5, "upper_mark_eV": -0.5}}, "shares_within_0.3_eV_of_the_valence_band_top_percent": {"Se 4p": 94, "Cd 4d": 3, "the rest": 2}, "shares_within_0.3_eV_of_the_conduction_band_bottom_percent": {"Se 4p": 10, "the rest": 90}, "shares_of_the_highest_filled_state_percent": {"Se 4p": 95, "Cd 4d": 4, "the rest": 1}, "shares_of_the_lowest_empty_state_percent": {"Se 4p": 4, "the rest": 96}}, "structure": {"cell": {"a": 4.265, "b": 7.364, "c": 6.928}, "sites": [["Mg", "2a", 0, 0.1665, 0], ["Cd", "2b", 0.5, 0.3317, 0.4983], ["Se", "2a", 0, 0.1594, 0.6297], ["Se", "2b", 0.5, 0.3269, 0.1157]], "relaxed_in": "r²SCAN+rVV10", "starting_structure": "a calculated one from the Alexandria database"}, "ground_state": {"method": "r²SCAN+rVV10", "program": "our DFT code", "energy_above_hull_meV_per_atom": 12, "magnetic_order": "none"}, "notes_on_the_results": {"notes": ["At the conduction-band bottom the band is so light that few k-points lie near it, so the shares within 0.3 eV of it may be off by 10 points.", "The rest of the states lies in shells that aren't named, such as most elements' outer s, or in no orbital, as between the atoms. At the conduction-band bottom it is so large that the named shells are a poor description. Most metals' empty p shells aren't projected on, so their neighbours' counts and shares take in part of that weight."]}, "run_times": {"this_property": ["Our DFT code, r²SCAN+rVV10 single point with density of states (8 atoms, 96 k-points, 832-point k-mesh for the density of states): 25 s on 16 vCPUs (AMD EPYC)."]}}